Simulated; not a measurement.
{"formula": "Y3PtAg2", "space_group": "P-3m1", "property": "electric field gradients and quadrupole couplings", "method": {"name": "r²SCAN", "program": "dft", "known_error": "These runs use's own PAW data, which differ from the ground state's."}, "notes": ["The gradients are for atoms at rest. Vzz is the tensor's principal value of largest size. A site's number counts its element's sites in the structure's order.", "Spin–orbit coupling is left out, which can move the gradients at and beside Pt. In our tests it moved some heavy elements' by next to nothing, and Bi's in Bi₂Se₃ by over half.", "We haven't compared a gradient at Pt with measurement, so the known error doesn't cover it."], "caution": "Some of these results are doubtful; see the notes after them.", "structure": {"cell": {"a": 5.036, "c": 6.212}, "sites": [["Y", "1a", 0, 0, 0], ["Y", "2d", "1/3", "2/3", 0.3506], ["Pt", "1b", 0, 0, 0.5], ["Ag", "2d", "1/3", "2/3", 0.8571]], "relaxed_in": "r²SCAN", "starting_structure": "a calculated one from the Alexandria database"}, "values": {"sites": {"Y1": {"Vzz_1e21_V_per_m2": -1.73, "asymmetry": 0.0}, "Y2": {"Vzz_1e21_V_per_m2": 0.69, "asymmetry": 0.0}, "Pt": {"Vzz_1e21_V_per_m2": -2.1, "asymmetry": 0.0, "Vzz_axis": "along c (towards a neighbouring Y)"}, "Ag": {"Vzz_1e21_V_per_m2": 0.03}}}, "ground_state": {"method": "r²SCAN", "program": "dft", "energy_above_hull_meV_per_atom": 14, "magnetic_order": "none"}, "notes_on_the_results": {"notes": ["At Pt, a coarser mesh of k-points changes the gradient by 5%.", "By Löwdin's projections in the DFT code, Pt's d orbitals hold 9.02 electrons, and dxy + dx²−y² − (dxz + dyz)/2 − dz² is −0.01, with z along the axis of Vzz. These counts move charge from anions to cations, so they compare only between sites with like neighbours, and to about 0.03 electron. A positive imbalance makes Vzz more positive, but uneven p orbitals, which aren't counted, often outweigh it.", "The gradient at Pt is what is left of large parts that cancel.", "At Y1, Y2 and Ag, a coarser mesh of k-points may change the gradient by up to a quarter, or by 0.04 × 10²¹ V/m² where it is small.", "At Ag the asymmetry comes out as 0.00. Only Vzz is given as a value, and it shows only that the gradient is near zero, since in a metal so small a one may be mostly the k-mesh's noise."]}, "run_times": {"this_property": ["r²SCAN single point with electric field gradients (6 atoms, 3,328 k-points): 57 s on 4 vCPUs (Intel Xeon).", "r²SCAN single point with electric field gradients on a coarser k-mesh as a check (6 atoms, 1,690 k-points): 36 s on 4 vCPUs (Intel Xeon).", "r²SCAN single point (6 atoms, 800 k-points): 16 s on 4 vCPUs (AMD EPYC).", "Together these used 7.3 vCPU-minutes."]}}